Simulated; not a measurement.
{"formula": "Tl3PuF7", "space_group": "Cm", "property": "Bader charges", "method": {"name": "r²SCAN+U (U = 1 eV on Pu), with Bader's analysis of the density", "program": "our DFT code", "known_error": "In our tests on over 100 crystals, our DFT code's and VASP's mean charges of an element differed by 0.01 e in the median, and by about 0.3 e at most, in perchlorates, where our DFT code's match a calculation with all the electrons."}, "notes": ["A Bader charge is not an oxidation state: in a salt it's usually smaller, and in an alloy it also counts how the atoms share the space.", "Our own script averages the atoms' charges, and gives any maximum of the density on a bond between two like atoms of a non-metal or metalloid to those atoms.", "The values leave out spin–orbit coupling.", "The remaining notes are on the crystal's structure and ground state.", "r²SCAN+U can choose the wrong magnetic order, or give one to a crystal that really has none."], "caution": "The crystal's structure or ground state is in some doubt; see the notes after the results.", "structure": {"cell": {"a": 8.512, "b": 8.435, "c": 7.029, "beta": 118.4}, "sites": [["Tl", "2a", 0, 0, 0], ["Tl", "4b", -0.0078, 0.2461, 0.5252], ["Pu", "2a", 0.5418, 0, 0.0615], ["F", "2a", 0.3975, 0, 0.2552], ["F", "2a", 0.629, 0, 0.8105], ["F", "2a", 0.8478, 0, 0.2337], ["F", "4b", 0.1335, 0.2746, 0.255], ["F", "4b", 0.3563, 0.177, 0.8461]], "relaxed_in": "r²SCAN+U (U = 1 eV on Pu)", "starting_structure": "a calculated one from the Alexandria database"}, "values": {"mean_charges_e": {"Tl": 0.88, "Pu": 2.76, "F": -0.77}, "mean_basin_volumes_Å3": {"Tl": 30.4, "Pu": 16.0, "F": 15.8}}, "ground_state": {"method": "r²SCAN+U", "program": "our DFT code", "energy_above_hull_meV_per_atom": 9, "magnetic_order": "ferromagnetic", "kind_of_order_is_decided_in_this_method": false}, "notes_on_the_results": {"notes": ["The remaining notes are on the crystal's structure and ground state.", "The crystal's relaxation moved far from the starting structure.", "The ground state's moments on plutonium are the spins alone, without the orbital moments that spin–orbit coupling brings. The real moments on plutonium, and their order, may be quite different, or they may vanish.", "The magnetic order is undecided, since the lowest states are too close to rank with confidence.", "The gap depends on the order: in r²SCAN+U and on the same k-points, another state, with opposed spins and no net moment, has a gap that is 0.11 eV wider.", "An order of the f orbitals strains the crystal by up to 0.5% and shifts atoms by up to 0.07 Å, which is averaged out in the structure that is given."]}, "run_times": {"this_property": ["Our DFT code, r²SCAN+U single point with Bader charges (11 atoms, 180 k-points, spin-polarised): 40 s on 16 vCPUs (AMD EPYC)."]}}